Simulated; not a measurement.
{"material": "amorphous Fe₆₇Co₁₈B₈P₇", "nominal_atomic_percent": {"B": 8.0, "Co": 18.0, "Fe": 67.0, "P": 7.0}, "how_its_cells_were_made": "The learned potential PET-OMat-S 1.0 cooled 4 melts of about 100 atoms (starting temperature 2500 to 2600 K) at 68 to 72 K/ps, with its pressure corrected to DFT's, to 45% of their starting temperature, and then to 300 K in a few ps. VASP, in r²SCAN at one k-point, with collinear spin from a ferromagnetic start, then relaxed each glass's atoms and volume at 0 K. So fast a quench leaves more disorder than a real glass has, and the composition may really crystallise or unmix.", "cell": "Number 4 of 4. One cell's values scatter about the glass's.", "atoms_in_the_cell": {"B": 8, "Co": 19, "Fe": 69, "P": 7}, "structure": {"method": "A learned potential's quench, relaxed in r²SCAN by VASP.", "cubic_cell_side_angstrom": 10.512, "positions_angstrom": {"B": [[6.51, 6.62, 7.91], [1.28, 9.82, 7.64], [6.98, 9.46, 9.92], [10.11, 6.97, 9.55], [5.94, 7.46, 4.81], [2.17, 4.59, 8.34], [5.55, 4.3, 2.01], [7.39, 0.11, 6.76]], "Co": [[4.69, 10.05, 5.89], [9.71, 1.47, 9.21], [3.27, 9.2, 3.75], [9.47, 7.49, 4.46], [10.48, 10.05, 1.35], [5.25, 5.91, 6.39], [2.09, 3.16, 1.99], [1.78, 4.83, 3.77], [5.93, 6.32, 1.13], [3.3, 6.81, 0.56], [8.6, 6.47, 8.3], [1.5, 4.02, 6.41], [4.58, 10.14, 1.9], [0.2, 1.72, 1.08], [8.25, 4.92, 4.15], [4.05, 4.04, 7.71], [9.84, 5.32, 0.16], [6.7, 7.53, 9.67], [8.52, 10.02, 3.29]], "Fe": [[5.83, 9.34, 3.89], [7.75, 4.88, 1.92], [7.42, 6.56, 5.96], [3.73, 5.25, 2.24], [5.35, 9.99, 8.56], [6.38, 3.05, 3.38], [9.54, 10.1, 7.53], [4.35, 2.31, 1.45], [0.63, 7.76, 0.6], [2.2, 7.07, 2.87], [10.33, 3.78, 2.53], [2.17, 2.41, 8.35], [9.0, 0.74, 5.29], [1.21, 6.94, 5.48], [5.9, 0.56, 0.15], [1.71, 6.22, 9.53], [0.87, 9.01, 3.28], [3.48, 4.79, 5.38], [8.35, 0.57, 0.63], [10.06, 6.21, 2.52], [3.49, 0.18, 10.22], [7.65, 0.43, 8.76], [7.06, 2.58, 9.35], [8.94, 3.09, 0.5], [6.53, 0.76, 2.52], [4.54, 2.23, 9.23], [5.73, 5.52, 3.84], [6.52, 4.45, 7.85], [2.29, 0.7, 2.23], [6.56, 0.98, 4.98], [2.77, 6.39, 7.25], [5.73, 1.61, 7.26], [4.73, 7.67, 2.54], [7.69, 9.05, 5.37], [2.5, 8.83, 6.3], [0.97, 10.26, 9.69], [3.65, 2.2, 6.11], [8.43, 7.05, 0.64], [1.96, 2.51, 4.31], [4.34, 1.05, 3.89], [5.25, 4.34, 10.42], [0.16, 0.96, 3.55], [5.84, 3.6, 5.69], [8.94, 3.93, 8.74], [2.82, 8.5, 8.98], [4.87, 8.57, 0.06], [8.91, 4.58, 6.47], [1.42, 5.3, 1.28], [4.85, 8.04, 7.28], [4.1, 3.4, 3.62], [8.6, 2.12, 2.83], [0.22, 5.43, 7.92], [1.06, 1.09, 6.52], [7.36, 8.67, 7.73], [0.57, 7.98, 8.01], [10.17, 2.99, 5.03], [6.93, 8.94, 1.47], [4.63, 6.23, 9.04], [7.38, 5.15, 10.0], [2.59, 8.98, 1.23], [0.16, 9.45, 5.53], [0.68, 3.6, 9.87], [2.99, 4.17, 10.24], [9.1, 8.92, 9.73], [7.4, 7.24, 3.22], [8.16, 2.12, 7.11], [3.21, 0.26, 7.7], [3.8, 7.22, 4.89], [6.69, 2.73, 1.08]], "P": [[9.3, 7.82, 6.63], [2.22, 1.95, 0.11], [2.13, 0.26, 4.69], [10.4, 2.86, 7.46], [7.95, 2.86, 4.97], [9.32, 8.33, 2.2], [10.37, 5.3, 4.68]]}}, "density": {"method": "The volume that VASP's r²SCAN gave after the learned potential's quench.", "known_error": "Against 31 measured amorphous metals it was 3% high on average, and its root-mean-square error in a change was 9%.", "g_per_cm3": 7.54}}